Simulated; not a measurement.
{"formula": "La4Al3O10", "space_group": "I4/mmm", "property": "orbital make-up of the electronic states", "method": {"name": "r²SCAN, with Löwdin's projections of the states", "program": "our DFT code", "known_error": "In our tests on 61 crystals, our DFT code and VASP agreed within 0.05 eV on a centre and 1 point on a share nine times in ten, but another choice of orbitals often changes a share by 10 to 60% of itself, and typically moves a centre by 0.1 eV, or by 0.3 for an early metal's d and 0.7 for a metal's p."}, "notes": ["Our DFT code projects the states on free atoms' orbitals, made orthogonal by Löwdin's method, and our own script averages over energy, so counts and shares are approximate.", "A shell's centre is the mean energy of the middle 80% of its filled states, over all its element's atoms, and its marks are the means around their 10% and 90% points. Its count includes its share of the bonds, so a formally empty shell has one too.", "What a shell has below the lowest energy that is counted, as in the 2s bands of N, O and F, is left out, so its count can be short.", "Energies are from the Fermi level, and states are counted down to −12 eV. A shell may have gaps between its marks, so its centre is a mean and needn't be a level. Weight in a distant band can pull a mark far out, and the centre too.", "Densities of states are of both spins, and are converged to about 5%, except beside narrow peaks and in dips. Those at the Fermi level are averaged over about 0.1 eV, so beside a steep edge they take in its tail.", "The rest of the states lies in shells that aren't named, such as most elements' outer s, or in no orbital, as between the atoms. Most metals' empty p shells aren't projected on, so their neighbours' counts and shares take in part of that weight.", "The d shell of La is wide enough to take in part of the neighbours' states, so its weight in the filled states and at the Fermi level can be too high.", "The f shell of La is empty in the free atom, so its count is mixed in from other states, and its weight in the filled states and at the Fermi level depends much on the projection."], "values": {"filled_shells": {"La 5d": {"electrons_per_atom": 1.2, "centre_eV": -6.36, "lower_mark_eV": -8.6, "upper_mark_eV": -2.0}, "La 4f": {"electrons_per_atom": 0.3, "centre_eV": -4.83, "lower_mark_eV": -7.8, "upper_mark_eV": -0.3}, "Al 3p": {"electrons_per_atom": 0.6, "centre_eV": -8.2, "lower_mark_eV": -9.8, "upper_mark_eV": -6.3}, "O 2p": {"electrons_per_atom": 5.0, "centre_eV": -6.45, "lower_mark_eV": -8.9, "upper_mark_eV": -4.8}}, "states_at_the_fermi_level_per_eV_per_atom": 0.14, "mean_states_per_eV_per_atom_in_ranges_from_the_fermi_level": {"−1.5 to 0 eV": 0.038, "−0.3 to 0 eV": 0.066, "0 to 0.3 eV": 0.23, "0 to 1.5 eV": 1.54}, "shares_at_the_fermi_level_percent": {"La 5d": 59, "La 4f": 27, "O 2p": 9, "the rest": 5}, "states_at_the_fermi_level_per_eV_per_atom_of_its_element": {"La 5d": 0.36, "La 4f": 0.17, "Al 3p": 0.001, "O 2p": 0.022}}, "structure": {"cell": {"a": 3.779, "c": 27.734}, "sites": [["La", "4e", 0, 0, 0.2962], ["La", "4e", 0, 0, 0.4318], ["Al", "2a", 0, 0, 0], ["Al", "4e", 0, 0, 0.1372], ["O", "4c", 0, 0.5, 0], ["O", "4e", 0, 0, 0.0685], ["O", "4e", 0, 0, 0.2081], ["O", "8g", 0, 0.5, 0.1368]], "relaxed_in": "r²SCAN", "starting_structure": "a calculated one from the Alexandria database"}, "ground_state": {"method": "r²SCAN", "program": "our DFT code", "energy_above_hull_meV_per_atom": 45, "magnetic_order": "none"}, "notes_on_the_results": {"notes": ["Within 1.5 eV of the Fermi level the density of states, per eV and atom and averaged over about 0.1 eV, is highest (3.39) at +1.10 eV. Within 1.5 eV of the Fermi level it is lowest (0.019) at the lower end of that range."]}, "run_times": {"this_property": ["Our DFT code, r²SCAN single point with density of states (17 atoms, 10×10×10 k-mesh, 18×18×18 k-mesh for the density of states): 64 s on 16 vCPUs (AMD EPYC)."]}}